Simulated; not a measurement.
{"step": "TiCpCl3* → TiCpCl2* + Cl*", "abbreviations": {"Cp": "cyclopentadienyl, C5H5"}, "face": "TiSi(210)", "about": "Part of a network of reactions for the thermal atomic layer deposition of TiSi on itself. The slab was cut from the crystal at rev-vdW-DF2's lattice (a = 6.520, b = 3.632, c = 4.994 Å), and is 8.2 Å thick, with its lowest 56% of atoms held and Si outermost. In rev-vdW-DF2 it had the lowest surface energy of 38 endings of 9 low-index faces that aren't polar, each in its smallest cell, at chemical potentials midway between those of the film's equilibria with its two neighbouring solids. In rev-vdW-DF2's tests of this slab with Cl, CO and an adatom, a finer k-mesh than the energies' moved an energy of adsorption by up to 0.005 eV (0.3%), a wider cell (where the site was the same) by 0.006 eV (0.4%), and more held layers by 0.03 eV (1.6%), where the percentages are of those energies' mean size.", "method": "Plane-wave PAW DFT in our DFT code. rev-vdW-DF2 made the structures and vibrations, from starts that learned potentials proposed, and r²SCAN+rVV10, optB88-vdW and RPBE are single points on those structures. optB88-vdW is close kin to rev-vdW-DF2, so their agreement shows little, and RPBE has no dispersion, so it binds large fragments too weakly. A star marks what is adsorbed. Each fragment is alone in its cell on a clean face, where a film that grows is crowded and rough. Energies are electronic, with no zero-point energy unless they say so. The slab is Ti32Si32, with its lowest 36 atoms held, in a cell of 0.97 nm² by 27.5 Å, with a dipole correction. Its k-mesh is 2×2 shifted for structures and 3×3 shifted for energies, which are extrapolated from a Gaussian smearing of 0.2 eV. Each energy had a search for lower electronic states. rev-vdW-DF2's also tested for a magnet, and the other methods have spin only where it found one. Wavenumbers are with the slab held still, so by the reduced mass the stretch of a bond to one of its atoms is too low, by up to about half where that atom is much the lighter. Reactants and products are each at their lowest found, and apart, from runs that aren't among those timed here. For a metal complex that any cycle doses, a whole silane, H2, O2, O3 and N2O, that is only among the forms in which it lands from the gas. Free molecules and solids were relaxed in rev-vdW-DF2 too, in cells and meshes of their own, and each method has one cutoff for them and the slab. Atoms count as bonded within 1.22 times the sum of their covalent radii plus 0.1 Å, and hollows of different stacking aren't told apart.", "search": "The learned potential PET-MAD began 18 scans and 40 guesses with the bonds half made, and refined the lowest, which it also tried at 24 other places. Another learned potential climbed from 32 copies of the lowest tops. DFT tried 3 of the lowest paths, and a lower one may exist. Moves between sites and conformers are taken to be faster than the step. One calculator jumped between all these structures, which is the likely cause of any warning on its trajectory's energy.", "known_errors": ["Against 15 barriers of small molecules on Ru, Rh, Ir and NiAl, derived from measurements (three are those of functionals that match molecular beams, one of them RPBE), the mean absolute error was 0.41 eV (46% of the mean size) in rev-vdW-DF2, 0.50 (55%) in r²SCAN+rVV10, 0.35 (39%) in optB88-vdW and 0.16 (18%) in RPBE. On average rev-vdW-DF2 put the 7 from the gas 0.56 eV (77%) too low, the 5 splittings on the surface 0.29 eV (31%) too low and the 3 recombinations 0.28 eV (22%) too high. In rev-vdW-DF2, 29 differences between them of over 0.2 eV (0.87 on average) were 58% off, and 86% had the right sign. So rev-vdW-DF2 missed our pass mark (0.2 eV and 25%, with differences under 50% off and 85% right in sign). RPBE met it. Trends between faces are barely tested. No measured case had a halogen, a precursor or a large ligand, or was on Mo or a silicide.", "In all 26 whole reactions that were checked against tabulated enthalpies (of metal halides, carbonyls and RuO₄), all four methods put the way from the gaseous precursor to the film too far uphill, by a mean 1.6 to 1.9 eV a molecule (47% to 57% of the mean size). Their spread doesn't show this error, and how it's shared among the steps is unknown.", "A random 162 steps were searched again on PET-MAD alone, about three times as hard and from another seed. In rev-vdW-DF2 its top was over 0.1 eV lower (about 14% of a typical barrier) in 24, and that much higher in 11. Only 10 of the lower ones were converged saddles that lead to the products, and those were at most 0.5 eV lower.", "As a test of the program alone, VASP made r²SCAN+rVV10 single points on the same structures for 1099 steps of smaller fragments without spin. Its barriers differed from our DFT code's by a mean 0.004 eV (0.6% of their mean size), and by at most 0.03."], "outcome": "The top is a saddle that was converged on DFT's forces, with a negative curvature along its mode. DFT relaxations from its two sides gave the structures before and after it. Those could stop at 0.05 eV/Å, so either may be a shelf and no true minimum.", "top_above_the_reactants_eV": {"rev-vdW-DF2": 0.13, "r²SCAN+rVV10": 0.12, "optB88-vdW": 0.12, "RPBE": 0.03, "range": "0.10 eV, of values near zero (0.01 eV without RPBE)"}, "top_above_the_free_molecule_eV": {"rev-vdW-DF2": -1.95, "r²SCAN+rVV10": -1.96, "optB88-vdW": -2.05, "RPBE": -0.25, "range": "1.80 eV, 116% of their mean size (0.10 eV without RPBE)", "signs": "agree"}, "reaction_energy_eV": {"rev-vdW-DF2": -0.51, "r²SCAN+rVV10": -0.51, "optB88-vdW": -0.45, "RPBE": -0.53, "range": "0.08 eV, 16% of their mean size (0.06 eV without RPBE)", "signs": "agree"}, "rates": {"about": "By transition-state theory, at kT/h over the highest in free energy of the top and the two sides, with no tunnelling, diffusion or count of equivalent paths. Where two fragments meet, a constant is per site, and is to be multiplied by both coverages. The adsorbate's atoms vibrate harmonically on a rigid slab, with imaginary modes and those under 50 cm⁻¹ raised to that, which understates the entropy of what is loosely bound.", "°C": [200, 300, 400], "forward": {"rev-vdW-DF2_zero_point_change_to_the_top_eV": -0.01, "rev-vdW-DF2_prefactor_over_the_top_at_300_°C_per_s": "4.6e+12", "log10_rate_constant_per_s": {"rev-vdW-DF2": [11.4, 11.6, 11.8], "r²SCAN+rVV10": [11.5, 11.7, 11.8], "optB88-vdW": [11.5, 11.7, 11.9], "RPBE": [12.5, 12.5, 12.5], "range": [1.1, 0.9, 0.7], "range_without_RPBE": [0.1, 0.1, 0.1]}}, "backward": {"rev-vdW-DF2_zero_point_change_to_the_top_eV": 0.02, "rev-vdW-DF2_prefactor_over_the_top_at_300_°C_per_s": "3.6e+12", "log10_rate_constant_per_s": {"rev-vdW-DF2": [5.5, 6.8, 7.6], "r²SCAN+rVV10": [5.7, 6.9, 7.7], "optB88-vdW": [6.3, 7.4, 8.2], "RPBE": [6.5, 7.5, 8.3], "range": [1.0, 0.7, 0.7], "range_without_RPBE": [0.8, 0.6, 0.6]}}, "from_the_gas": {"about": "Of an ideal gas that is trapped at every collision, and then either leaves or takes this step, on 15 sites a nm².", "collisions_per_site_and_s_at_10_Pa": [5500.0, 5000.0, 4600.0], "log10_chance_per_collision": {"rev-vdW-DF2": [0.0, 0.0, 0.0], "r²SCAN+rVV10": [0.0, 0.0, 0.0], "optB88-vdW": [0.0, 0.0, 0.0], "RPBE": [-3.6, -3.9, -4.1], "range": [3.6, 3.9, 4.1], "range_without_RPBE": [0.0, 0.0, 0.0]}}}, "in_rev-vdW-DF2": {"apart": {"TiCpCl3*": "Ti to 1 Si; Cl to 1 Ti (×3)", "TiCpCl2*": "Ti to 2 Si and 3 Ti; Cl to 1 Ti (×2)", "Cl*": "Cl to 1 Ti"}, "along_the_path": {"before": {"eV_against_the_top_on_the_structures_mesh": -0.13, "parting_Ti1–Cl13_Å": 2.5, "bonded": "Ti to 1 Si; Cl to 1 Ti (×3)"}, "top": {"eV_against_the_top_on_the_structures_mesh": 0.0, "parting_Ti1–Cl13_Å": 3.17, "bonded": "Ti to 1 Si and 1 Ti; Cl to 1 Ti (×3)"}, "after": {"eV_against_the_top_on_the_structures_mesh": -0.08, "parting_Ti1–Cl13_Å": 4.03, "bonded": "Ti to 1 Si and 1 Ti; Cl to 1 Ti (×3)"}}, "at_the_top": {"bonds_to_the_slab_Å": {"Ti1–Si(s)": [2.47], "Ti1–Ti(s)": [3.35], "Cl12–Ti(s)": [2.81], "Cl13–Ti(s)": [2.3], "Cl14–Ti(s)": [2.41]}, "own_bonds_Å": {"Ti1–C2": 2.42, "Ti1–C4": 2.42, "C2–C4": 1.41, "Ti1–C6": 2.38, "C4–C6": 1.42, "Ti1–C8": 2.35, "C6–C8": 1.42, "Ti1–C10": 2.37, "C2–C10": 1.42, "C8–C10": 1.42, "Ti1–Cl12": 2.31, "Ti1–Cl14": 2.4}, "bader_charge_e": -0.69, "bader_charges_e": {"Ti1": 1.58, "C2": -0.14, "C4": -0.11, "C6": -0.14, "C8": -0.14, "C10": -0.14, "Cl12": -0.65, "Cl13": -0.62, "Cl14": -0.64}, "work_function_eV": {"clean": 4.59, "with_it": 4.28}, "d_band_centre_of_the_bonded_atoms_when_clean_eV": 1.03, "largest_move_of_a_slab_atom_Å": 0.26, "wavenumbers_cm-1": "66i 46 53 57 71 79 111 134 160 172 178 237 255 268 277 310 323 383 589 593 790 793 819 828 830 888 907 1001 1013 1051 1055 1128 1248 1360 1364 1423 1433 3117 3134 3150 3159 3164", "structure_Å": "Ti1 0.00 0.00 2.25; C2 1.73 -1.52 3.00; H3 2.48 -1.88 2.30; C4 1.83 -0.36 3.80; H5 2.67 0.32 3.83; C6 0.62 -0.22 4.54; H7 0.38 0.59 5.23; C8 -0.22 -1.31 4.20; H9 -1.22 -1.48 4.58; C10 0.46 -2.11 3.24; H11 0.07 -3.01 2.76; Cl12 -1.86 1.36 2.08; Cl13 -2.46 -2.00 2.12; Cl14 1.36 1.96 2.08; Ti(s) 1.70 1.44 -0.25; Si(s) 0.16 -0.73 -0.10; Ti(s) -1.48 1.23 -0.70; Ti(s) -2.11 -1.94 -0.16"}}, "run_times": ["a search for a fragment's poses with the learned potential PET-MAD (78 atoms): 855 s on 16 vCPUs (AMD EPYC).", "a search for a step's saddles with the learned potential PET-MAD (78 atoms): 749 s on 16 vCPUs (Intel Xeon).", "rev-vdW-DF2 search for a saddle and its ends in our DFT code, with the learned potential PET-MAD choosing the steps (78 atoms): 707 s on 16 vCPUs (Intel Xeon).", "rev-vdW-DF2 relaxation of a slab in our DFT code (64 atoms): 52 s on 16 vCPUs (Intel Xeon).", "rev-vdW-DF2 single point on a slab in our DFT code, with a search for lower electronic states, 3 runs (64 to 78 atoms): 33 to 367 s each on 16 vCPUs (AMD EPYC, Intel Xeon).", "r²SCAN+rVV10 single point on a slab in our DFT code, with a search for lower electronic states, 2 runs (64 to 78 atoms): 89 to 130 s each on 16 vCPUs (AMD EPYC).", "optB88-vdW single point on a slab in our DFT code, with a search for lower electronic states, 2 runs (64 to 78 atoms): 43 to 64 s each on 16 vCPUs (AMD EPYC, Intel Xeon).", "RPBE single point on a slab in our DFT code, with a search for lower electronic states, 2 runs (64 to 78 atoms): 33 to 110 s each on 16 vCPUs (AMD EPYC, Intel Xeon).", "searches for saddles and their ends with a learned potential, and not DFT (78 atoms): 29 s on one shared H100.", "rev-vdW-DF2 force constants of an adsorbate by finite differences in our DFT code, 3 runs (78 atoms): 245 to 406 s each on 16 vCPUs (AMD EPYC)."]}